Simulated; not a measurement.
{"formula": "Am4Zr3O12", "space_group": "P-1", "property": "relaxed structure and formation energy", "method": {"name": "r²SCAN", "program": "dft", "known_error": "On compounds of Pa to Cm in our tests, with or without rVV10, it missed over 50 measured formation enthalpies by 0.07 to 0.08 eV per atom and 147 volumes by 2.2% on average."}, "notes": ["DFT took every step of the relaxation. No distortion of lower symmetry was looked for, except any that an order of spins or orbitals brings, so the crystal may be unstable against one.", "The values with spin–orbit coupling rest on a further run, with no atom moved and the spins started along c. All the others leave it out. With Pa to Cm we haven't tested the coupling's effect on the formation energy against measurement, and it can differ much between functionals and between programs.", "The hull is built from a list of measured and predicted phases of these elements, in the same method. Most of those were relaxed by a learned potential and then loosely by DFT, which in a few left the potential's cell as it was.", "In our tests the cohesive energies of 22 transition metals missed by 0.4 eV per atom on average, and a compound carries its elements' errors in proportion.", "In our tests the cohesive energies of Th to Cm missed by up to 1 eV per atom.", "The density takes Am's mass number as 243.", "A label such as Am1 counts that element's sites, in the structure's order.", "Nearly all the compounds of Am from which the hull is built are copies of like elements' compounds, so a missing competing phase is likelier than usual.", "A partly filled 5f shell has several states in r²SCAN, and a calculation can end in one that is up to 0.1 eV per atom above the lowest, with another gap and another ranking of the magnetic orders. In our tests against measurement, r²SCAN bound trivalent americium too weakly, by about 0.8 eV for each Am atom, and tetravalent by 0.4. So it can make americium divalent where it really isn't.", "The moments on americium are the spins alone, without the orbital moment. In trivalent americium, the usual kind, the orbital moment cancels the spin, so americium may really have no moment.", "Americium has no stable isotope, so this crystal is radioactive.", "Its gap is called direct or indirect in the zone of the magnetic cell, which is twice as large as the crystal's primitive cell and folds its bands. r²SCAN puts the filled 5f levels of americium too high and the empty ones too low, so the real gap may be much wider than r²SCAN's, as it was by 1.5 to 2 eV in our tests of three dioxides.", "With spin–orbit coupling a gap in r²SCAN is usually too narrow, so it needn't be nearer the real one than the gap without.", "r²SCAN can choose the wrong magnetic order, or give one to a crystal that really has none."], "caution": "Some of these results are doubtful; see the notes after them.", "values": {"formation_energy_eV_per_atom": -3.487, "energy_above_hull_meV_per_atom": 15, "cohesive_energy_eV_per_atom": 6.66, "band_gap_eV": 0.51, "gap_is_direct": false, "least_direct_gap_eV": 0.53, "density_g_per_cm3": 8.88, "volume_Å3_per_atom": 14.15, "magnetic_order": "antiferromagnetic", "kind_of_order_is_decided_in_this_method": true, "net_moment_μB_per_formula_unit": 0.0, "formation_energy_with_spin_orbit_eV_per_atom": -3.517, "band_gap_with_spin_orbit_eV": 0.4, "dimensions_of_bonding": 3, "is_polar": false, "nearest_neighbours_Å": {"Zr–O": 2.07, "Am–O": 2.28}, "neighbours": {"Am1 and Am2": "7 O at 2.28 to 2.58 Å", "Zr1 and Zr2": "6 O at 2.07 to 2.21 Å", "O1": "2 Zr at 2.08 and 2.11 Å (148° apart) and 1 Am at 2.47 Å", "O2 and O3": "2 Zr at 2.10 to 2.21 Å and 2 Am at 2.28 to 2.58 Å", "O4, O5 and O6": "1 Zr at 2.07 to 2.18 Å and 3 Am at 2.29 to 2.47 Å"}, "shortest_distances_of_other_pairs_Å": {"Zr–Zr": 3.45, "Am–Zr": 3.55, "Am–Am": 3.67}, "lowest_mixture_of_other_formulas": [{"formula": "Am2Zr2O7", "space_group": "Fd-3m", "share_of_atoms": 0.868, "formation_energy_eV_per_atom": -3.545, "structure_is_by_analogy": true}, {"formula": "Am2O3", "space_group": "Ia-3", "share_of_atoms": 0.132, "formation_energy_eV_per_atom": -3.215}], "energy_above_that_mixture_meV_per_atom": 15}, "structure": {"cell": {"a": 6.458, "b": 6.509, "c": 6.681, "alpha": 99.35, "beta": 97.77, "gamma": 100.09}, "sites": [["Am", "2i", 0.2954, 0.1351, 0.6007], ["Am", "2i", 0.3879, 0.7017, 0.8679], ["Zr", "1a", 0, 0, 0], ["Zr", "2i", 0.1498, 0.5979, 0.3289], ["O", "2i", 0.0036, 0.6823, 0.8723], ["O", "2i", 0.0762, 0.8976, 0.293], ["O", "2i", 0.168, 0.4364, 0.5761], ["O", "2i", 0.3091, 0.0591, 0.9394], ["O", "2i", 0.3992, 0.8111, 0.5603], ["O", "2i", 0.4125, 0.5868, 0.1847]], "relaxed_in": "r²SCAN", "before_relaxation": {"source": "a guess, made by putting other elements into another crystal's structure, with its cell estimated from like compounds, by learned potentials and a fit to DFT's volumes", "space_group": "P-1", "cell": {"a": 6.434, "b": 6.518, "c": 6.732, "alpha": 99.74, "beta": 97.73, "gamma": 100.26}, "sites": [["Am", "2i", 0.2976, 0.1343, 0.6079], ["Am", "2i", 0.381, 0.6994, 0.8673], ["Zr", "1a", 0, 0, 0], ["Zr", "2i", 0.154, 0.599, 0.3352], ["O", "2i", 0.0048, 0.6843, 0.8675], ["O", "2i", 0.0781, 0.8983, 0.2919], ["O", "2i", 0.1649, 0.4344, 0.5755], ["O", "2i", 0.3086, 0.0605, 0.9408], ["O", "2i", 0.4026, 0.8059, 0.5583], ["O", "2i", 0.4098, 0.5838, 0.1841]]}}, "notes_on_the_results": {"notes": ["Through its 7 O, Am1 shares edges with 5 Am and 4 Zr, and corners with 1 Am and 2 Zr. Through its 7 O, Am2 shares edges with 5 Am and 3 Zr, and corners with 1 Am and 3 Zr. Through its 6 O, Zr1 shares edges with 4 Am, and corners with 4 Am and 4 Zr (Zr–O–Zr 126 to 148°). Through its 6 O, Zr2 shares edges with 5 Am and 1 Zr, and corners with 3 Am and 2 Zr (Zr–O–Zr 126 to 148°).", "The formation energy is relative to distorted double hcp Am (antiferromagnetic in r²SCAN, unlike the real metal), ω-Zr (lower in r²SCAN than its usual form) and O₂ molecules.", "Another structure of this formula, one built by analogy with a form of Y₄Zr₃O₁₂, in space group P1, lies 5 meV per atom above the crystal, which counts as a tie, and its volume is about 2% smaller.", "The relaxed crystal is itself among the listed phases, one built by analogy with a form of Y₄Zr₃O₁₂.", "Spin–orbit coupling changes the gap by at most a third, and on average narrows the direct gaps by under a third of the least one, so the bands are taken not to be inverted by it. Its band edges weren't searched for again with spin–orbit coupling, so its gap with that may be too wide."]}, "run_times": {"relaxation_and_ground_state": ["r²SCAN single point, 45 runs (spin-polarised): from 12 s (38 atoms, 24 k-points, light settings) to 4.2 min (38 atoms, 90 k-points) on 16 vCPUs, summing to 29 min.", "r²SCAN relaxation (19 atoms, 75 k-points, spin-polarised, 8 steps): 3.7 min on 16 vCPUs (Intel Xeon).", "r²SCAN single point with band energies, 3 runs (38 atoms, spin-polarised): from 26 s (3×3×3 k-mesh, bands at 15 k-points) to 5.8 min (90 k-points, bands at 161 k-points) on 16 vCPUs, summing to 8.7 min.", "r²SCAN+SOC single point with band energies (38 atoms, 3×3×3 k-mesh, bands at 15 k-points): 20 min on 16 vCPUs (Intel Xeon).", "Together these used 16 vCPU-hours."]}}